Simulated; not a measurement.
{"formula": "Co2TiIn", "space_group": "Fm-3m", "property": "Bader charges", "method": {"name": "r²SCAN, with Bader's analysis of the density", "program": "our DFT code", "known_error": "In our tests on over 100 crystals, our DFT code's and VASP's mean charges of an element differed by 0.01 e in the median, and by about 0.3 e at most, in perchlorates, where our DFT code's match a calculation with all the electrons."}, "notes": ["A Bader charge is not an oxidation state: in a salt it's usually smaller, and in an alloy it also counts how the atoms share the space.", "Our own script averages the atoms' charges, and gives any maximum of the density on a bond between two like atoms of a non-metal or metalloid to those atoms.", "Electrons between the atoms, as in an electride, count as an atom's unless the density has a maximum there.", "The remaining notes are on the crystal's structure and ground state.", "r²SCAN can give a metal moments that are too large, or that the real one lacks, and can choose the wrong order."], "caution": "The crystal's structure or ground state is in some doubt; see the notes after the results.", "values": {"mean_charges_e": {"Co": -0.67, "Ti": 1.33, "In": 0.01}, "mean_basin_volumes_Å3": {"Co": 14.7, "Ti": 10.1, "In": 16.5}}, "structure": {"cell": {"a": 6.079}, "sites": [["Co", "8c", 0.25, 0.25, 0.25], ["Ti", "4a", 0, 0, 0], ["In", "4b", 0.5, 0.5, 0.5]], "relaxed_in": "r²SCAN", "starting_structure": "a calculated one from the Open Quantum Materials Database"}, "ground_state": {"method": "r²SCAN", "program": "our DFT code", "energy_above_hull_meV_per_atom": 0, "magnetic_order": "antiferromagnetic"}, "notes_on_the_results": {"notes": ["The remaining notes are on the crystal's structure and ground state.", "In its magnetic order, a distortion strains the crystal by up to 2.2%, which is averaged out in the structure that is given."]}, "run_times": {"this_property": ["Our DFT code, r²SCAN single point with Bader charges (8 atoms, 768 k-points, spin-polarised): 74 s on 4 vCPUs (AMD EPYC)."]}}